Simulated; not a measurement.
{"formula": "CuMg2InS4", "space_group": "I-42m", "property": "band gap's change with temperature", "method": {"name": "the non-adiabatic theory of Allen, Heine and Cardona, with r²SCAN's electrons and harmonic phonons from displaced atoms in a supercell, and a learned potential's thermal expansion", "program": "VASP 6.6.1, with our DFT code for the Born charges, the electronic permittivity and the expansion's effect on the gap; UPET 0.3.1 for the learned potentials; phonopy 4.13.0 to test the phonons; and our own scripts for the force constants, the longest polar waves, Fröhlich's estimate and the expansion", "known_error": "In our tests on tetrahedral group IV, III–V and II–VI semiconductors, 12 slopes near 300 K were typically 12% off measurement, mostly too gentle, and 15 zero-point shifts 40% off (most against the values in Miglio et al., arXiv:2011.12765), mostly too large in size, but other crystals may err far more: in LiH the method missed nearly all of the gap's measured fall from 0 to 300 K."}, "notes": ["Each shift, and each change of the cell, is from the static crystal, whose atoms are at rest. A band edge's shift is positive upward in energy. The edges' wave vectors are the ground state's, and a real or warm crystal may order its valleys otherwise. Excitons, spin–orbit coupling and the phonons' anharmonicity are left out.", "The thermal expansion is by the quasi-harmonic approximation to first order, in the learned potential PET-OMAD, on a structure that the potential relaxed and DFT didn't. Its strains are put on the cell that is given, and DFT gives their effect on the gap.", "Such potentials' expansions are typically 10 to 20% off measurement, and sometimes far more, and they often err on which axis expands more.", "The phonons were calculated in one supercell, of 64 atoms and with one wave vector for its electrons, and interpolated to a mesh of 18×18×18, with a correction for longer polar waves.", "A broadening of the levels by 20 meV leaves the polar phonons' part of the slope unsure by about 20%, and usually too steep.", "The interpolation has the atoms' dipoles but not their quadrupoles, which overstates the piezoelectric coupling to sound, and can steepen the gap's fall by a few hundredths of a meV/K.", "The real gap of some compounds of Cu widens with warming. If this is such a crystal, even the slope's sign may be wrong. After our tests, and with our DFT code, this method gave PbTe +0.03 meV/K in all and −0.08 at a fixed lattice, against a measured +0.3 to +0.5 (quoted in arXiv:1809.02643).", "Fröhlich's binding, αħω, is what the field of the polar phonons alone would give a carrier at its band edge, and is only for comparison. Its mass is the square of the mean of √m over directions and over the edge's bands, a polar phonon's energy from the edge.", "The gap at 300 K is the ground state's gap plus the shift, so it has that gap's error.", "The remaining notes are on the crystal's structure and ground state.", "r²SCAN puts Cu's and Ag's filled d levels too high, so such a compound's gap is typically 0.6 to 1.1 eV too narrow, and can close."], "values": {"slope_at_300_K_meV_per_K": -0.58, "zero_point_shift_meV": -148, "shift_at_300_K_meV": -258, "change_from_0_to_300_K_meV": -110, "band_gap_at_300_K_in_r²SCAN_eV": 1.27, "by_vibrations_at_a_fixed_lattice": {"slope_at_300_K_meV_per_K": -0.51, "zero_point_shift_meV": -123, "shift_at_300_K_meV": -225}, "by_thermal_expansion": {"slope_at_300_K_meV_per_K": -0.07, "zero_point_shift_meV": -25, "shift_at_300_K_meV": -33}, "valence_edge_at_a_fixed_lattice": {"at": "Γ", "slope_at_300_K_meV_per_K": 0.22, "zero_point_shift_meV": 69, "shift_at_300_K_meV": 112}, "conduction_edge_at_a_fixed_lattice": {"at": "Γ", "slope_at_300_K_meV_per_K": -0.29, "zero_point_shift_meV": -55, "shift_at_300_K_meV": -114}, "frohlich_coupling": {"hole": 1.6, "electron": 0.51}, "frohlich_binding_meV": {"hole": 67, "electron": 22}, "frohlich_mass_m_e": {"hole": 2.1, "electron": 0.23}, "mean_electronic_permittivity": 5.4, "mean_static_permittivity": 8.0, "mean_polar_phonon_meV": 43, "mean_phonon_meV": 27, "rms_displacement_along_one_axis_pm": {"Mg": {"0 K": 5.9, "300 K": 11.0}, "S": {"0 K": 5.3, "300 K": 10.2}, "Cu": {"0 K": 5.7, "300 K": 13.9}, "In": {"0 K": 4.1, "300 K": 10.4}}, "volume_change_in_a_learned_potential_percent": {"0 K": 0.62, "300 K": 0.85}, "axes_change_at_300_K_in_a_learned_potential_percent": {"a": 0.37, "c": 0.12}}, "structure": {"cell": {"a": 5.609, "c": 11.159}, "sites": [["Cu", "2a", 0, 0, 0], ["Mg", "4d", 0, 0.5, 0.25], ["In", "2b", 0, 0, 0.5], ["S", "8i", 0.2385, 0.2385, 0.1223]], "relaxed_in": "r²SCAN", "starting_structure": "a calculated one, made by putting other elements into a structure from the Materials Project or the Crystallography Open Database and relaxing it with the learned potential PET-OMat"}, "ground_state": {"method": "r²SCAN", "program": "our DFT code", "energy_above_hull_meV_per_atom": 28, "band_gap_eV": 1.53, "magnetic_order": "none"}, "notes_on_the_results": {"notes": ["A second learned potential, PET-MAD, gives its own expansion, likewise of a structure that it relaxed, which moves the gap by −23 meV at 0 K and −34 meV at 300 K, with a slope of −0.078 meV/K.", "Halving that mesh moves the shifts at 0 and 300 K by 7 and 4 meV, and the slope by 0.05 meV/K.", "In VASP's runs for the vibrations, the gap between the wave vectors of the ground state's edges is 1.54 eV before any shift."]}, "run_times": {"this_property": ["Our DFT code, r²SCAN single point, 8 runs (8 atoms): from 10 s (5×5×5 k-mesh) to 12 s (245 k-points) on 4 vCPUs (AMD EPYC), summing to 91 s.", "Our DFT code, r²SCAN DFPT permittivity and Born charges with their ground state (8 atoms, 5×5×5 k-mesh, further k-points of its own for the field's response): 19 s on 16 vCPUs (AMD EPYC).", "The learned potential PET-OMAD, relaxation, and quasi-harmonic phonons in supercells (8-atom unit cell): 1.8 min on 4 vCPUs (AMD EPYC).", "Our DFT code, r²SCAN single point with band energies, 7 runs (8 atoms, 75 k-points, bands at 37 k-points): 10 to 12 s each on 4 vCPUs (AMD EPYC), summing to 80 s.", "The learned potential PET-MAD, relaxation, and quasi-harmonic phonons in supercells (8-atom unit cell): 2.5 min on 4 vCPUs (AMD EPYC)."]}}